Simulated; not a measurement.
{"title": "A matched pair for the selective deposition of C-doped Si: SiH₃Me, with no inhibitor, on H-terminated SiGe and on SiO₂", "precursor": "SiH₃Me [methylsilane]", "series": ["Selective deposition: SiH₃Me [methylsilane], with no inhibitor, on two surfaces. The first is each member in turn, and the second is amorphous SiO₂ with 4.1 OH per nm²", "Selective deposition: each precursor, with no inhibitor, on two surfaces. The first is Si₀.₅Ge₀.₅(100)-(2×1), with one H on each dimer atom, and the second is amorphous SiO₂ with 4.1 OH per nm²"], "method": "Plane-wave PAW DFT, on periodic slabs. Learned potentials quenched any glass and proposed the poses and paths, and r²SCAN+rVV10 refined the lowest, so it gives the structures, bond lengths and charges. The other functionals' energies are single points on those structures, with hybrids only where the slab has a gap. A lower pose or path may exist, and only a few sorts of first reaction were searched.", "known_errors": "Such calculations failed our test of whether they predict a measured selectivity. A kinetic rule, which we fixed beforehand, turned their energies into a call of growth on one surface, on the other, or with no selectivity. It was right for 22 of 50 published cases (44%), where always saying “no selectivity” is right for 25. Of the 25 selective cases it got 6 and had 3 backwards, and it called 9 of the other 25 selective. Where all the functionals agreed it was right for 19 of 38. On 24 further cases it got 11, as does that same guess. This tests the slabs, the energies and that rule together, and says nothing of any one energy's accuracy. The simpler comparisons of rates that are given here weren't tested themselves, and neither they nor the methods' agreement should be read as a forecast of whether or where a film grows. Each surface is one small, ideal patch, which is taken to stay as it is. A rate is that of the most reactive site that was found, however scarce, so a face with few such sites can seem as reactive as one with many. Steps, grain boundaries, dirt, later reactions, the precursor's decomposition in the gas and the growth of nuclei are left out, so a ratio of first steps' rates isn't a film's selectivity. This method's transition states missed our check against measurements: r²SCAN+rVV10 put 18 of 19, mostly of small molecules on silicon and metals, lower against the gas than experiments do, and was off by 0.38 eV on average (76% of their mean size, or 3.7 decades in a rate at 250 °C), and rev-vdW-DF2 by 0.30 eV (59%). A second check judged r²SCAN+rVV10's mean errors by pass marks that we fixed beforehand. Its measurements are mostly of small molecules, and its desorptions mostly of weakly bound ones, near 200 K. The 55 free-energy barriers to desorption from metals were 22% off, mostly too high, which passes, but is no better than guessing one value for all (rev-vdW-DF2 was 30% off, mostly too low, and misses). Without Au and Ag r²SCAN+rVV10's error is 32%, which would miss. The 31 on bare oxides and graphite were 18% off, which passes (rev-vdW-DF2 was 29% off, and misses). The 20 prefactors of desorption were 1.5 decades off, mostly too high, which only just passes, but is no better than guessing one value for all. The 16 free-energy barriers to a first reaction on metals were 26% off, mostly too low, which misses (rev-vdW-DF2 was 26% off, mostly too low, and misses). The 14 free-energy barriers to a layer's decomposition on metals were 51% off, mostly too high, which misses, and is no better than guessing one value for all (rev-vdW-DF2 was 50% off, and misses). The worst was four times too high, in a perfect layer that left its fragments no free site, and 3 more layers gave no value. The 10 chances that a precursor reacts at a collision were 4.2 decades off, too high in 8, which misses, and is no better than guessing one value for all (rev-vdW-DF2 was 4.0 decades off, too high in 8, and misses). About half of those references are our estimates from the dose that saturates a face, whereas the calculation is for its best site. The 12 chances that H₂ or CH₄ reacts at a collision with a metal were 1.6 decades off, too high in 12, which passes (rev-vdW-DF2 was 1.0 decades off, too high in 10, and passes). The 43 full layers' densities were 27% off, which misses. On metals the outcome was right for 42 of 43 molecules that react on heating, and 18 of 27 that leave whole, which misses. Another 5 of its slowest cases hadn't ended. No rate was checked for a precursor of Mo, Ru or Hf, on a native oxide, or for any precursor on a layer. Our H-terminated SiGe(100) is taken to keep all its H, but a dimer's loss of H₂ costs only 1.7 eV on average in r²SCAN+rVV10. So a hot face has some bare dimers, whose reactions are left out, and can outweigh those that are given. The SiO₂ slab isn't in its lowest form. The values here count from the slab as it was prepared, unless they say otherwise.", "definitions": "Energies are electronic ones, in eV, with no zero-point term. A binding energy, a top and a reaction energy count from the surface and the molecule apart, and are negative where they lie lower. A reaction's top is its highest saddle, or what stands in for one, and its products may lie higher still. Its barrier is that top above the whole molecule's bound state, as it's given. No barrier was searched between that state and the gas or a path's start, so the desorption barrier is taken as the binding's size. A reaction's values are those of the site where its path was followed, and its product may lie lower at another. A table of the fastest reaction's rates takes each method's own fastest at each temperature. A star marks what is bound to the surface, and ·H a molecule or ligand that has taken up a hydrogen.", "rates": {"about": "Rates are by transition-state theory, from each named method's energies on r²SCAN+rVV10's structures, with a value for each temperature. The spread is the range of the methods' logarithms. rev-vdW-DF2 and optB88-vdW are close kin, so their agreement shows little. Gases are ideal, with their translation, rigid rotation, symmetry number and spin. Calculated vibrations are r²SCAN+rVV10's harmonic ones, of the whole molecule and of the surface's light atoms that it engages. A small imaginary one counts as real, and any under 50 cm⁻¹ is raised to that. Estimated vibrations come from a rule of ours, which turns a gas's rigid motions into soft vibrations and is fitted to calculated ones, so their prefactors are only typical ones. On 919 calculated states, most of them outside that fit, it misses the free energy's thermal part by 12% on average (about 13-fold in a rate at 280 °C), and by far more with bulky ligands, so it's shifted to match a like calculated state where there is one. Every site is taken to cover 0.2 nm², to match the calculated one, to ignore its neighbours and to trap each molecule that strikes it while it's empty. Desorption follows from that by detailed balance. “At once” marks a constant over kT/h, about 10¹³ s⁻¹, where this theory fails and no spread is given. A reaction's rate is how fast an unreacted site is converted for good, if that were its only reaction. A product can fall back until its by-product leaves, or until a further step uses it up, which is assumed to take a second. Only the time that a site spends unreacted is counted, so a rate can exceed that step's. The rate includes the wait for a molecule, so it can't exceed the collisions, and methods that all reach that limit may still differ on the barrier. Tunnelling, other conformers and a weakly bound molecule's free gliding are left out, so the spread isn't the whole error. These are single steps on an ideal face, and not rates of growth.", "celsius": [400, 500, 600], "pressures_Pa": {"precursor": 10}}, "surfaces": {"H-terminated SiGe": {"is": "Si₀.₅Ge₀.₅(100)-(2×1), with one H on each dimer atom", "note": "The alloy is one random arrangement, with each layer half Ge and every dimer Si–Ge, whereas Ge gathers at a real face.", "slab's_band_edges_from_the_vacuum_eV": {"r²SCAN+rVV10": {"highest_filled": -5.06, "lowest_empty": -3.38}, "HSE06-D3(BJ)": {"highest_filled": -5.27, "lowest_empty": -3.2}}}, "SiO₂": {"is": "amorphous SiO₂ with 4.1 OH per nm²", "note": "This is one patch of 1.5 nm² of one glass, whose sites differ from each other and from other patches'. It has strained small rings, and hollows about 5 Å deep.", "slab's_band_edges_from_the_vacuum_eV": {"r²SCAN+rVV10": {"highest_filled": -8.15, "lowest_empty": -1.93}, "HSE06-D3(BJ)": {"highest_filled": -9.09, "lowest_empty": -1.75}}}}, "precursor_on_the_clean_surfaces": {"H-terminated SiGe": {"cell": "1.22 nm², 80 atoms before the gas, 2×2 k-points and 510 eV", "whole_molecule": {"held_by": "no bond or hydrogen bond, going by distances", "shortest_distances_Å": {"its Si to the face's H": 2.98}, "binding_energy_eV": {"r²SCAN+rVV10": -0.25, "rev-vdW-DF2": -0.25, "optB88-vdW": -0.34, "HSE06-D3(BJ)": -0.37, "ωB97M-V": -0.34, "spread": "0.12 eV (48%)"}, "vibrations": "calculated", "desorption": {"log10_rate_constant_per_second": {"r²SCAN+rVV10": ["at once", "at once", "at once"], "rev-vdW-DF2": ["at once", "at once", "at once"], "optB88-vdW": ["at once", "at once", "at once"], "HSE06-D3(BJ)": [12.9, 13.1, "at once"], "ωB97M-V": ["at once", "at once", "at once"]}}}, "fastest_reaction_by_r²SCAN+rVV10_at_500_C": {"equation": "SiH₃Me → SiH₂Me* + H*, opening one of the face's Si–Ge bonds", "sort": "scission of its Si–H bond", "lengths_at_its_top_Å": {"Si–H, parting": 1.56, "Ge–Si, parting": 3.48, "Si–Ge, forming": 3.57, "H–Si, forming": 1.69}, "barrier_eV": {"r²SCAN+rVV10": 2.0, "rev-vdW-DF2": 1.82, "optB88-vdW": 1.82, "HSE06-D3(BJ)": 2.03, "ωB97M-V": 2.11, "spread": "0.29 eV (14%)"}, "top_eV": {"r²SCAN+rVV10": 1.74, "rev-vdW-DF2": 1.57, "optB88-vdW": 1.48, "HSE06-D3(BJ)": 1.65, "ωB97M-V": 1.77, "spread": "0.29 eV (17%)"}, "reaction_energy_eV": {"r²SCAN+rVV10": -0.3, "rev-vdW-DF2": -0.27, "optB88-vdW": -0.38, "HSE06-D3(BJ)": -0.42, "ωB97M-V": -0.38, "spread": "0.15 eV (50%)"}, "vibrations": "calculated and estimated", "log10_prefactor_per_second_at_500_C": 12.9}, "log10_rate_of_the_fastest_reaction_per_site_per_second": {"r²SCAN+rVV10": [-11.2, -9.7, -8.4], "rev-vdW-DF2": [-9.8, -8.3, -7.0], "optB88-vdW": [-9.3, -8.0, -6.8], "HSE06-D3(BJ)": [-10.5, -8.9, -7.6], "ωB97M-V": [-11.4, -9.7, -9.1], "spread": [2.1, 1.7, 2.3]}, "other_reactions": [{"equation": "Ge–H* + SiH₃Me → Ge–SiH₂Me* + H₂", "r²SCAN+rVV10": {"top_eV": 1.73, "reaction_energy_with_the_by_product_in_the_gas_eV": -0.33}}, {"equation": "Si–H* + SiH₃Me → Si–SiH₂Me* + H₂", "r²SCAN+rVV10": {"top_eV": 1.97, "reaction_energy_with_the_by_product_in_the_gas_eV": -0.2}}]}, "SiO₂": {"cell": "1.45 nm², 101 atoms before the gas, 1×1 k-points and 540 eV", "whole_molecule": {"held_by": "no bond or hydrogen bond, going by distances", "shortest_distances_Å": {"its H to the face's H": 2.08}, "bader_charge_of_the_bound_molecule_e": 0.02, "binding_energy_eV": {"r²SCAN+rVV10": -0.48, "rev-vdW-DF2": -0.48, "optB88-vdW": -0.65, "HSE06-D3(BJ)": -0.6, "ωB97M-V": -0.53, "spread": "0.17 eV (35%)"}, "vibrations": "calculated", "desorption": {"log10_prefactor_per_second_at_500_C": 14.6, "log10_rate_constant_per_second": {"r²SCAN+rVV10": [12.2, 12.5, 12.7], "rev-vdW-DF2": [12.2, 12.5, 12.7], "optB88-vdW": [10.9, 11.4, 11.7], "HSE06-D3(BJ)": [11.3, 11.7, 12.0], "ωB97M-V": [11.8, 12.2, 12.4], "spread": [1.3, 1.1, 1.0]}}}, "fastest_reaction_by_r²SCAN+rVV10_at_500_C": {"equation": "O–H* + SiH₃Me → O–SiH₂Me* + H₂", "sort": "exchange of its H with the face's O–H", "lengths_at_its_top_Å": {"O–H, parting": 1.18, "Si–H, parting": 1.72, "H–H, forming": 1.03, "Si–O, forming": 1.84}, "barrier_eV": {"r²SCAN+rVV10": 1.49, "rev-vdW-DF2": 1.5, "optB88-vdW": 1.56, "HSE06-D3(BJ)": 1.64, "ωB97M-V": 1.78, "spread": "0.29 eV (19%)"}, "top_eV": {"r²SCAN+rVV10": 1.01, "rev-vdW-DF2": 1.02, "optB88-vdW": 0.91, "HSE06-D3(BJ)": 1.05, "ωB97M-V": 1.25, "spread": "0.34 eV (34%)"}, "reaction_energy_with_the_by_product_in_the_gas_eV": {"r²SCAN+rVV10": -1.1, "rev-vdW-DF2": -1.08, "optB88-vdW": -1.28, "HSE06-D3(BJ)": -1.07, "ωB97M-V": -1.13, "spread": "0.21 eV (19%)"}, "desorption_barrier_of_the_by_product_eV": {"r²SCAN+rVV10": 0.04, "rev-vdW-DF2": 0.05, "optB88-vdW": 0.07, "HSE06-D3(BJ)": 0.06, "ωB97M-V": 0.05, "spread": "0.03 eV"}, "vibrations": "calculated", "log10_prefactor_per_second_at_500_C": 10.8}, "log10_rate_of_the_fastest_reaction_per_site_per_second": {"r²SCAN+rVV10": [-6.8, -5.9, -5.2], "rev-vdW-DF2": [-6.9, -5.9, -5.2], "optB88-vdW": [-6.0, -5.2, -4.5], "HSE06-D3(BJ)": [-7.1, -6.1, -5.4], "ωB97M-V": [-8.6, -7.5, -6.5], "spread": [2.6, 2.3, 2.0]}}}, "comparison": {"about": "These are calculated steps on ideal slabs, and no forecast of whether or where a film grows, even where the methods agree. A rule that we built on such steps called 22 of 50 published cases of selective deposition rightly (44%), where always saying “no selectivity” gets 25. What follows comes from the same states as the rates above. The precursor's uptake is how often an empty site gains it for at least a second. Where the bound molecule stays that long, every collision is assumed to count, less any that a calculated saddle before that state turns back. Otherwise it's the collisions times the chance of its likeliest reaction that leaves its central atom there. It has a range where a product can fall back or carry that atom off, or where the whole molecule, if it ignored its neighbours, would fill most sites but leaves within a second, as the further step that uses that state up takes a second or no time. Where r²SCAN+rVV10 has a by-product leave within that second, its calculated exit is the further step, and gives no range.", "log10_of_the_precursor's_uptake_on_H-terminated SiGe_over_that_on_SiO₂": {"r²SCAN+rVV10": [-4.4, -3.8, -3.3], "rev-vdW-DF2": [-2.9, -2.3, -1.8], "optB88-vdW": [-3.3, -2.8, -2.3], "HSE06-D3(BJ)": [-3.4, -2.8, -2.2], "ωB97M-V": [-2.8, -2.2, -2.5], "spread": [1.6, 1.6, 1.5]}, "at_500_C": "By r²SCAN+rVV10, on H-terminated SiGe the precursor is taken up by reacting (SiH₃Me → SiH₂Me* + H*, opening one of the face's Si–Ge bonds), at about 10^-10 s⁻¹. On H-terminated SiGe every H is taken to stay, but some may leave as H₂ at this temperature, and the uptake at the freed atoms, which is left out, could be far faster and so overturn any lead of the other face's. On SiO₂ the precursor is taken up by reacting (O–H* + SiH₃Me → O–SiH₂Me* + H₂), at about 10^-6 s⁻¹. Its calculated uptake is at least tenfold faster on SiO₂ by all 5 methods. It's under 10^-4 s⁻¹ on both by all 5 methods."}, "run_times": {"about": "Measured hours of all the calculations that this pair draws on, most of which other records share. A card is a GPU.", "programs": ["dft", "dft", "PET-MAD-S 1.6.0", "simple-dftd3 1.7"], "r²SCAN+rVV10": {"core_hours": 163.21}, "rev-vdW-DF2": {"core_hours": 9.13}, "optB88-vdW": {"core_hours": 7.24}, "HSE06-D3(BJ)": {"core_hours": 59.54}, "ωB97M-V": {"core_hours": 208.32, "card_hours": 0.01}, "searches, and other runs": {"core_hours": 67.09, "card_hours": 0.1}}}